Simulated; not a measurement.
{"formula": "CaBe(PO4)F", "space_group": "P2_1/c", "property": "band gap", "method": {"name": "HSE06, without phonons or spin–orbit coupling, but for the values that name the coupling", "program": "dft"}, "notes": ["Coordinates of k are in the reciprocal axes of the conventional cell."], "values": {"band_gap_eV": 8.14, "gap_type": "indirect", "valence_top_at": "zone-boundary point k = (0.5, 0, 0)", "conduction_bottom_at": "Γ", "least_direct_gap_eV": 8.31, "least_direct_gap_at": "Γ", "band_gap_with_spin_orbit_eV": 8.14}, "structure": {"cell": {"a": 4.741, "b": 7.668, "c": 9.728, "beta": 91.18}, "sites": [["Ca", "4e", 0.0041, 0.1113, 0.1704], ["Be", "4e", 0.4552, 0.0864, 0.6618], ["P", "4e", 0.4757, 0.7293, 0.5813], ["O", "4e", 0.2464, 0.601, 0.5395], ["O", "4e", 0.3179, 0.1546, 0.8067], ["O", "4e", 0.3394, 0.6079, 0.1464], ["O", "4e", 0.348, 0.2178, 0.5434], ["F", "4e", 0.2158, 0.5937, 0.8255]], "relaxed_in": "r²SCAN", "starting_structure": "a calculated one from the Materials Project"}, "ground_state": {"method": "r²SCAN", "program": "dft", "energy_above_hull_meV_per_atom": 0, "band_gap_eV": 6.93, "magnetic_order": "none"}, "notes_on_the_results": {"notes": ["Spin–orbit coupling doesn't change the gap in r²SCAN on this structure, and so is taken not to change HSE06's."], "on_the_method": {"known_error": "In our tests on 19 crystals other than halides to which it gave over 6 eV, HSE06 missed the measured gap, mostly an edge of absorption, by 0.65 eV on average, and was usually too narrow."}}, "run_times": {"this_property": ["HSE06 single point with band energies (32 atoms, 16 k-points, bands at 5 k-points): 33 s on 16 vCPUs (AMD EPYC).", "r²SCAN+SOC single point with band energies (32 atoms, 36 k-points, with a search for the band edges over many further k-points): 28 s on 16 vCPUs (AMD EPYC).", "Together these used 16 vCPU-minutes.", "Of these, the runs added for a study of the band edges with spin–orbit coupling (methods run: r²SCAN+SOC) used 7.5 vCPU-minutes.", "A calculation may also rest on runs that weren't added for it."]}}